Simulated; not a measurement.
{"formula": "Ti2MnSi3", "space_group": "P6_3/mmc", "property": "relaxed structure and formation energy", "method": {"name": "r²SCAN", "program": "dft", "known_error": "On magnetic metals in our tests, it missed measured formation enthalpies by 0.08 eV per atom and volumes by 2% on average. Its competing phases and elements may have used any of our builds. Put on one zero, their energies agreed within 0.13 meV per atom in nine of ten, but about one magnetic run in fifty ended in another state."}, "notes": ["A learned potential took the relaxation's first steps, and DFT finished it. No distortion of lower symmetry was looked for, except any that an order of spins or orbitals brings, so the crystal may be unstable against one.", "The hull is built from a list of measured and predicted phases of these elements, in the same method. Most of those were relaxed by a learned potential and then loosely by DFT, which in a few left the potential's cell as it was.", "In our tests the cohesive energies of 22 transition metals missed by 0.4 eV per atom on average, and a compound carries its elements' errors in proportion.", "The states at the Fermi level are averaged over about 0.1 eV.", "The formation energy is relative to ω-Ti (lower in r²SCAN than its usual form), antiferromagnetic δ-Mn (lower in r²SCAN than its usual form) and diamond Si.", "Our list of phases has no other structure of this formula, so none was compared.", "r²SCAN can give a metal moments that are too large, or that the real one lacks, and can choose the wrong order."], "caution": "Some of these results are doubtful; see the notes after them.", "structure": {"cell": {"a": 4.887, "c": 7.577}, "sites": [["Ti", "4f", "1/3", "2/3", 0.0622], ["Mn", "2a", 0, 0, 0], ["Si", "6h", 0.8313, 0.6626, 0.25]], "relaxed_in": "r²SCAN", "before_relaxation": {"source": "a calculated one from the Open Quantum Materials Database", "space_group": "P6_3/mmc", "cell": {"a": 4.908, "c": 7.535}, "sites": [["Ti", "4f", "1/3", "2/3", 0.0645], ["Mn", "2a", 0, 0, 0], ["Si", "6h", 0.8312, 0.6624, 0.25]]}}, "values": {"formation_energy_eV_per_atom": -0.564, "energy_above_hull_meV_per_atom": 88, "cohesive_energy_eV_per_atom": 5.0, "band_gap_eV": 0.0, "states_at_fermi_level_per_eV_per_atom": 0.6, "unenhanced_sommerfeld_coefficient_mJ_per_K2_per_mol_of_atoms": 1.41, "density_g_per_cm3": 4.98, "volume_Å3_per_atom": 13.06, "magnetic_order": "antiferromagnetic", "kind_of_order_is_decided_in_this_method": true, "net_moment_μB_per_formula_unit": 0.0, "dimensions_of_bonding": 3, "is_polar": false, "nearest_neighbours_Å": {"Mn–Si": 2.37, "Ti–Si": 2.75}, "neighbours": {"Ti": "9 Si (3 at 2.75 and 6 at 2.83 Å), 4 Ti (1 at 2.85 and 3 at 2.97 Å) and 3 Mn at 2.86 Å", "Mn": "6 Si at 2.37 Å and 6 Ti at 2.86 Å [icosahedron]", "Si": "2 Mn at 2.37 Å, 4 Si (2 at 2.41 and 2 at 2.47 Å) and 6 Ti (2 at 2.75 and 4 at 2.83 Å) [icosahedron]"}, "shortest_distances_of_other_pairs_Å": {"Mn–Mn": 3.79}, "lowest_mixture_of_other_formulas": [{"formula": "TiMnSi2", "space_group": "Pbam", "share_of_atoms": 0.667, "formation_energy_eV_per_atom": -0.58, "structure_is_from": "the Materials Project"}, {"formula": "TiSi", "space_group": "Pnma", "share_of_atoms": 0.333, "formation_energy_eV_per_atom": -0.796, "structure_is_from": "the Materials Project"}], "energy_above_that_mixture_meV_per_atom": 88}, "notes_on_the_results": {"notes": ["A non-collinear magnetic order, of which none was calculated, is likely to be lower."]}, "run_times": {"relaxation_and_ground_state": ["The learned potential PET-OMat, first guess at the structure, which DFT may not use (12 atoms): 14 s on 4 vCPUs (AMD EPYC).", "r²SCAN single point, 11 runs (12 atoms): from 5 s (245 k-points, light settings) to 24 s (240 k-points, spin-polarised, light settings) on 4 vCPUs, summing to 2.9 min.", "r²SCAN single point, 12 runs (spin-polarised): from 7 s (24 atoms, 147 k-points, light settings) to 18 s (24 atoms, 256 k-points, light settings) on 16 vCPUs, summing to 2.3 min.", "r²SCAN relaxation, 6 runs (spin-polarised): from 10 s (12 atoms, 700 k-points, 4 steps) to 31 s (24 atoms, 128 k-points, 5 steps) on 16 vCPUs, summing to 1.9 min.", "r²SCAN single point with band energies (24 atoms, 350 k-points, bands at 148 k-points, spin-polarised): 42 s on 16 vCPUs (AMD EPYC).", "Together these used 90 vCPU-minutes."]}}